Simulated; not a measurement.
{"formula": "Sr8MgAg2", "space_group": "C2/m", "property": "plasma frequency and Fermi velocity", "method": {"name": "r²SCAN", "program": "The DFT code and BoltzTraP2 26.3.1", "known_error": "In our tests on 28 metals, its plasma frequencies missed the measured ones by 13% in the median and were mostly too high, most of all in the magnets Fe and FeSn, at 1.7 and 2.6 times the measured."}, "notes": ["BoltzTraP2 interpolated the bands from 2575 irreducible k-points. The sums over the Fermi surface are at 300 K, without spin–orbit coupling. The plasma frequency is Drude's, unscreened. All electrons are taken to have one mean free path λ, which isn't calculated. Correlations that make electrons heavier are left out."], "values": {"plasma_frequency_eV": 2.21, "rms_fermi_velocity_1e5_m_per_s": 3.16, "resistivity_times_mean_free_path_1e-16_ohm_m2": 34.4, "lowest_plasma_frequency_eV": 1.86, "highest_plasma_frequency_eV": 2.41, "resistivity_times_mean_free_path_along_best_axis_1e-16_ohm_m2": 29.3, "resistivity_times_mean_free_path_along_worst_axis_1e-16_ohm_m2": 45.1}, "structure": {"cell": {"a": 10.184, "b": 14.95, "c": 6.428, "beta": 104.35}, "sites": [["Sr", "4g", 0, 0.2434, 0], ["Sr", "4i", 0.3769, 0, 0.195], ["Sr", "8j", 0.1958, 0.1299, 0.5876], ["Mg", "2a", 0, 0, 0], ["Ag", "4h", 0, 0.3149, 0.5]], "relaxed_in": "r²SCAN", "starting_structure": "a calculated one from the Alexandria database"}, "ground_state": {"method": "r²SCAN", "program": "dft", "energy_above_hull_meV_per_atom": 66, "magnetic_order": "none"}, "notes_on_the_results": {"notes": ["The plasma frequency is 2.41 eV at 4° from a, 2.32 along b and 1.86 at 4° from the normal to the ab plane, with a root mean square of 2.21. On their own k-mesh, these sums have 0.81 states per eV and atom at the Fermi level.", "The resistivity times λ is 29.3 × 10⁻¹⁶ Ω m² at 2° from a, 32.4 along b and 45.1 at 2° from the normal to the ab plane, with a harmonic mean of 34.4."]}, "run_times": {"this_property": ["r²SCAN single point with band energies, 10 runs (11 atoms, 96 k-points): from 14 s (bands at 54 k-points) to 65 s (bands at 1,287 k-points) on 16 vCPUs (AMD EPYC), summing to 5.6 min.", "BoltzTraP2, band interpolation and Boltzmann transport, 5 runs (11 atoms, 9 bands): from 2 s (54 irreducible k-points) to 31 s (2,575 irreducible k-points) on 4 vCPUs (AMD EPYC), summing to 43 s.", "Together these used 92 vCPU-minutes."]}}